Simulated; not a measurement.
{"material": "amorphous BeSrO₂ on 4H-SiC", "family": "amorphous insulators on GaN and silicon carbide", "design": {"channel": "4H-SiC", "host": "Sr", "guest": "Be", "share": 0.5, "nitrogen": 0}, "what": "one periodic stack of amorphous BeSrO₂ and 4H-SiC(0001), with two interfaces", "formula": "Be28Sr28C120H24O68Si120", "method": "Quenched from the melt with the learned potential PET-MAD, and partly relaxed in r²SCAN with the channel's inner planes held. The barriers use this stack's line-up, HSE06 edges for the channel, and dielectric-dependent PBE0 edges for the vibrating glass. The channel is two mirrored halves, whose backs are capped with hydrogen and face each other across a gap.", "check_against_measurements": {"summary": "Barriers for holes were compared with 18 photoemission values from three groups, mostly of simple oxides on GaN. A change of insulator within one group's values was 0.63 eV off, against 1.03 eV for predicting no change, but among the metal oxides alone it was hardly better than predicting no change. Barriers for electrons failed the same check (1.6 eV off, no better than no change), and oxynitrides, the interface's own dipole and the other properties are unchecked.", "properties": {"barrier for holes": {"bar": "missed, with an error in a change of 0.63 eV, where 0.5 was allowed and predicting no change gives 1.03", "least_change_taken_as_resolved": "0.65 eV"}}, "failed": {"barrier for electrons": "an error in a change of 1.63 eV, against a bar of 0.50 and 1.60 for predicting no change"}}, "known_limit": "Against 12 measured cases on GaN and SiC, ten of this method's conduction edges were within about 0.8 eV, as often high as low. MgO's was about 3 eV too low, and that of an oxide of Al and Ti 1.5 eV too high. So a change in the barrier for electrons between insulators was no better than predicting none.", "caveats": ["By our own rule, a cell is partly crystallised if its cations' strongest Bragg peak is over half a perfect crystal's. Glassy ones have 0.15 to 0.4 of it, and some lie between.", "The hybrid's gaps of these glasses can miss those of real films by about 2 eV either way. Silica's is 9.9 eV against a measured 8.9 (Afanas'ev and Stesmans, 2000), and MgO's barriers on GaN are 2.3 eV for holes and 0.1 for electrons, against a measured 1.2 and 2.8 (Supardan and colleagues, 2019)."], "quench_ps": 13.8, "partly_crystallised": false, "strongest_bragg_peak_of_the_cations": 0.164, "barriers_ev": {"electrons": 1.088, "holes": 1.418}, "r2scan_gap_at_one_k_point_ev": 1.17, "largest_force_left_ev_angstrom": 0.165, "structure_from_learned_potential": {"lattice_angstrom": [[9.228, 5.328, 0.0], [-9.228, 5.328, 0.0], [0.0, 0.0, 47.092]], "sites_fractional": [["Si", 0.9964, 0.4976, 0.5825], ["Si", 0.1603, 0.8336, 0.5808], ["Si", 0.9962, 0.9975, 0.5821], ["Si", 0.1565, 0.3345, 0.583], ["Si", 0.3334, 0.6664, 0.5807], ["Si", 0.3418, 0.1671, 0.5829], ["Si", 0.4958, 0.5016, 0.582], ["Si", 0.6653, 0.8348, 0.5807], ["Si", 0.4938, 0.992, 0.5827], ["Si", 0.6668, 0.3464, 0.5825], ["Si", 0.835, 0.6712, 0.5825], ["Si", 0.8298, 0.168, 0.5834], ["C", 0.1648, 0.6659, 0.5695], ["C", 0.3322, 0.9979, 0.5687], ["C", 0.1679, 0.1683, 0.5712], ["C", 0.3284, 0.4973, 0.569], ["C", 0.4985, 0.8327, 0.5672], ["C", 0.4993, 0.338, 0.5685], ["C", 0.6648, 0.6662, 0.5692], ["C", 0.8322, 0.0029, 0.569], ["C", 0.661, 0.1687, 0.5714], ["C", 0.8347, 0.5046, 0.5687], ["C", 0.9965, 0.8348, 0.5671], ["C", 0.9938, 0.3318, 0.568], ["Si", 0.1661, 0.6662, 0.5287], ["Si", 0.3333, 0.9997, 0.5285], ["Si", 0.167, 0.167, 0.5295], ["Si", 0.3323, 0.4991, 0.5285], ["Si", 0.4996, 0.8335, 0.5279], ["Si", 0.4999, 0.3343, 0.5285], ["Si", 0.6665, 0.6663, 0.5286], ["Si", 0.8335, 0.0009, 0.5286], ["Si", 0.6657, 0.1672, 0.5294], ["Si", 0.8337, 0.5008, 0.5286], ["Si", 0.9991, 0.8335, 0.5279], ["Si", 0.9987, 0.3328, 0.5284], ["C", 0.1667, 0.5, 0.5152], ["C", 0.3333, 0.8333, 0.5152], ["C", 0.1667, 1.0, 0.5152], ["C", 0.3333, 0.3333, 0.5152], ["C", 0.5, 0.6667, 0.5152], ["C", 0.5, 0.1667, 0.5152], ["C", 0.6667, 0.5, 0.5152], ["C", 0.8333, 0.8333, 0.5152], ["C", 0.6667, 1.0, 0.5152], ["C", 0.8333, 0.3333, 0.5152], ["C", 0.0, 0.6667, 0.5152], ["C", 0.0, 0.1667, 0.5152], ["Si", 0.1667, 0.5, 0.475], ["Si", 0.3333, 0.8333, 0.475], ["Si", 0.1667, 1.0, 0.475], ["Si", 0.3333, 0.3333, 0.475], ["Si", 0.5, 0.6667, 0.475], ["Si", 0.5, 0.1667, 0.475], ["Si", 0.6667, 0.5, 0.475], ["Si", 0.8333, 0.8333, 0.475], ["Si", 0.6667, 1.0, 0.475], ["Si", 0.8333, 0.3333, 0.475], ["Si", 0.0, 0.6667, 0.475], ["Si", 0.0, 0.1667, 0.475], ["C", 0.1667, 0.6667, 0.4616], ["C", 0.3333, 0.0, 0.4616], ["C", 0.1667, 0.1667, 0.4616], ["C", 0.3333, 0.5, 0.4616], ["C", 0.5, 0.8333, 0.4616], ["C", 0.5, 0.3333, 0.4616], ["C", 0.6667, 0.6667, 0.4616], ["C", 0.8333, 0.0, 0.4616], ["C", 0.6667, 0.1667, 0.4616], ["C", 0.8333, 0.5, 0.4616], ["C", 0.0, 0.8333, 0.4616], ["C", 0.0, 0.3333, 0.4616], ["Si", 0.1667, 0.6667, 0.4215], ["Si", 0.3333, 0.0, 0.4215], ["Si", 0.1667, 0.1667, 0.4215], ["Si", 0.3333, 0.5, 0.4215], ["Si", 0.5, 0.8333, 0.4215], ["Si", 0.5, 0.3333, 0.4215], ["Si", 0.6667, 0.6667, 0.4215], ["Si", 0.8333, 0.0, 0.4215], ["Si", 0.6667, 0.1667, 0.4215], ["Si", 0.8333, 0.5, 0.4215], ["Si", 0.0, 0.8333, 0.4215], ["Si", 0.0, 0.3333, 0.4215], ["C", 1.0, 0.5, 0.4083], ["C", 0.1667, 0.8333, 0.4083], ["C", 0.0, 0.0, 0.4083], ["C", 0.1667, 0.3333, 0.4083], ["C", 0.3333, 0.6667, 0.4083], ["C", 0.3333, 0.1667, 0.4083], ["C", 0.5, 0.5, 0.4083], ["C", 0.6667, 0.8333, 0.4083], ["C", 0.5, 1.0, 0.4083], ["C", 0.6667, 0.3333, 0.4083], ["C", 0.8333, 0.6667, 0.4083], ["C", 0.8333, 0.1667, 0.4083], ["Si", 1.0, 0.5, 0.3681], ["Si", 0.1667, 0.8333, 0.3681], ["Si", 0.0, 0.0, 0.3681], ["Si", 0.1667, 0.3333, 0.3681], ["Si", 0.3333, 0.6667, 0.3681], ["Si", 0.3333, 0.1667, 0.3681], ["Si", 0.5, 0.5, 0.3681], ["Si", 0.6667, 0.8333, 0.3681], ["Si", 0.5, 1.0, 0.3681], ["Si", 0.6667, 0.3333, 0.3681], ["Si", 0.8333, 0.6667, 0.3681], ["Si", 0.8333, 0.1667, 0.3681], ["C", 0.1667, 0.6667, 0.3547], ["C", 0.3333, 0.0, 0.3547], ["C", 0.1667, 0.1667, 0.3547], ["C", 0.3333, 0.5, 0.3547], ["C", 0.5, 0.8333, 0.3547], ["C", 0.5, 0.3333, 0.3547], ["C", 0.6667, 0.6667, 0.3547], ["C", 0.8333, 0.0, 0.3547], ["C", 0.6667, 0.1667, 0.3547], ["C", 0.8333, 0.5, 0.3547], ["C", 0.0, 0.8333, 0.3547], ["C", 0.0, 0.3333, 0.3547], ["H", 0.1667, 0.6667, 0.3319], ["H", 0.3333, 0.0, 0.3319], ["H", 0.1667, 0.1667, 0.3319], ["H", 0.3333, 0.5, 0.3319], ["H", 0.5, 0.8333, 0.3319], ["H", 0.5, 0.3333, 0.3319], ["H", 0.6667, 0.6667, 0.3319], ["H", 0.8333, 0.0, 0.3319], ["H", 0.6667, 0.1667, 0.3319], ["H", 0.8333, 0.5, 0.3319], ["H", 0.0, 0.8333, 0.3319], ["H", 0.0, 0.3333, 0.3319], ["Si", 0.9978, 0.496, 0.998], ["Si", 0.1703, 0.8375, 0.0002], ["Si", 0.0036, 0.0032, 0.9983], ["Si", 0.1723, 0.3354, 0.9993], ["Si", 0.3305, 0.6676, 0.998], ["Si", 0.3409, 0.1752, 0.9989], ["Si", 0.5014, 0.5016, 0.9997], ["Si", 0.6643, 0.8326, 0.0074], ["Si", 0.4992, 0.0014, 0.9983], ["Si", 0.6667, 0.3403, 0.9982], ["Si", 0.841, 0.672, 0.9981], ["Si", 0.8337, 0.1702, 0.0074], ["C", 0.165, 0.6655, 0.0127], ["C", 0.3377, 0.0052, 0.0132], ["C", 0.1692, 0.1678, 0.0128], ["C", 0.3358, 0.5048, 0.0128], ["C", 0.4985, 0.8347, 0.0132], ["C", 0.5032, 0.3383, 0.0143], ["C", 0.6704, 0.669, 0.0131], ["C", 0.8336, 0.0009, 0.0133], ["C", 0.6658, 0.1696, 0.0121], ["C", 0.8348, 0.5022, 0.0125], ["C", 0.003, 0.8381, 0.0131], ["C", 0.003, 0.3336, 0.0139], ["Si", 0.1658, 0.666, 0.0528], ["Si", 0.3339, 0.0013, 0.053], ["Si", 0.1679, 0.1666, 0.0528], ["Si", 0.3334, 0.5005, 0.0529], ["Si", 0.4982, 0.833, 0.0539], ["Si", 0.5002, 0.3341, 0.0534], ["Si", 0.6672, 0.6658, 0.0539], ["Si", 0.8344, 0.0001, 0.0547], ["Si", 0.6653, 0.1677, 0.0536], ["Si", 0.8339, 0.5011, 0.0526], ["Si", 0.0013, 0.8342, 0.053], ["Si", 0.0013, 0.3345, 0.0541], ["C", 0.1667, 0.5, 0.0667], ["C", 0.3333, 0.8333, 0.0667], ["C", 0.1667, 1.0, 0.0667], ["C", 0.3333, 0.3333, 0.0667], ["C", 0.5, 0.6667, 0.0667], ["C", 0.5, 0.1667, 0.0667], ["C", 0.6667, 0.5, 0.0667], ["C", 0.8333, 0.8333, 0.0667], ["C", 0.6667, 1.0, 0.0667], ["C", 0.8333, 0.3333, 0.0667], ["C", 0.0, 0.6667, 0.0667], ["C", 0.0, 0.1667, 0.0667], ["Si", 0.1667, 0.5, 0.1069], ["Si", 0.3333, 0.8333, 0.1069], ["Si", 0.1667, 1.0, 0.1069], ["Si", 0.3333, 0.3333, 0.1069], ["Si", 0.5, 0.6667, 0.1069], ["Si", 0.5, 0.1667, 0.1069], ["Si", 0.6667, 0.5, 0.1069], ["Si", 0.8333, 0.8333, 0.1069], ["Si", 0.6667, 1.0, 0.1069], ["Si", 0.8333, 0.3333, 0.1069], ["Si", 0.0, 0.6667, 0.1069], ["Si", 0.0, 0.1667, 0.1069], ["C", 0.1667, 0.6667, 0.1203], ["C", 0.3333, 0.0, 0.1203], ["C", 0.1667, 0.1667, 0.1203], ["C", 0.3333, 0.5, 0.1203], ["C", 0.5, 0.8333, 0.1203], ["C", 0.5, 0.3333, 0.1203], ["C", 0.6667, 0.6667, 0.1203], ["C", 0.8333, 0.0, 0.1203], ["C", 0.6667, 0.1667, 0.1203], ["C", 0.8333, 0.5, 0.1203], ["C", 0.0, 0.8333, 0.1203], ["C", 0.0, 0.3333, 0.1203], ["Si", 0.1667, 0.6667, 0.1604], ["Si", 0.3333, 0.0, 0.1604], ["Si", 0.1667, 0.1667, 0.1604], ["Si", 0.3333, 0.5, 0.1604], ["Si", 0.5, 0.8333, 0.1604], ["Si", 0.5, 0.3333, 0.1604], ["Si", 0.6667, 0.6667, 0.1604], ["Si", 0.8333, 0.0, 0.1604], ["Si", 0.6667, 0.1667, 0.1604], ["Si", 0.8333, 0.5, 0.1604], ["Si", 0.0, 0.8333, 0.1604], ["Si", 0.0, 0.3333, 0.1604], ["C", 1.0, 0.5, 0.1737], ["C", 0.1667, 0.8333, 0.1737], ["C", 0.0, 0.0, 0.1737], ["C", 0.1667, 0.3333, 0.1737], ["C", 0.3333, 0.6667, 0.1737], ["C", 0.3333, 0.1667, 0.1737], ["C", 0.5, 0.5, 0.1737], ["C", 0.6667, 0.8333, 0.1737], ["C", 0.5, 1.0, 0.1737], ["C", 0.6667, 0.3333, 0.1737], ["C", 0.8333, 0.6667, 0.1737], ["C", 0.8333, 0.1667, 0.1737], ["Si", 1.0, 0.5, 0.2139], ["Si", 0.1667, 0.8333, 0.2139], ["Si", 0.0, 0.0, 0.2139], ["Si", 0.1667, 0.3333, 0.2139], ["Si", 0.3333, 0.6667, 0.2139], ["Si", 0.3333, 0.1667, 0.2139], ["Si", 0.5, 0.5, 0.2139], ["Si", 0.6667, 0.8333, 0.2139], ["Si", 0.5, 1.0, 0.2139], ["Si", 0.6667, 0.3333, 0.2139], ["Si", 0.8333, 0.6667, 0.2139], ["Si", 0.8333, 0.1667, 0.2139], ["C", 0.1667, 0.6667, 0.2273], ["C", 0.3333, 0.0, 0.2273], ["C", 0.1667, 0.1667, 0.2273], ["C", 0.3333, 0.5, 0.2273], ["C", 0.5, 0.8333, 0.2273], ["C", 0.5, 0.3333, 0.2273], ["C", 0.6667, 0.6667, 0.2273], ["C", 0.8333, 0.0, 0.2273], ["C", 0.6667, 0.1667, 0.2273], ["C", 0.8333, 0.5, 0.2273], ["C", 0.0, 0.8333, 0.2273], ["C", 0.0, 0.3333, 0.2273], ["H", 0.1667, 0.6667, 0.25], ["H", 0.3333, 0.0, 0.25], ["H", 0.1667, 0.1667, 0.25], ["H", 0.3333, 0.5, 0.25], ["H", 0.5, 0.8333, 0.25], ["H", 0.5, 0.3333, 0.25], ["H", 0.6667, 0.6667, 0.25], ["H", 0.8333, 0.0, 0.25], ["H", 0.6667, 0.1667, 0.25], ["H", 0.8333, 0.5, 0.25], ["H", 0.0, 0.8333, 0.25], ["H", 0.0, 0.3333, 0.25], ["O", 0.0153, 0.8322, 0.662], ["Sr", 0.6063, 0.2788, 0.7557], ["O", 0.1392, 0.6033, 0.6834], ["Be", 0.0582, 0.229, 0.696], ["O", 0.5412, 0.0222, 0.7729], ["O", 0.668, 0.1643, 0.8172], ["Sr", 0.3716, 0.6435, 0.7049], ["Be", 0.5654, 0.055, 0.8413], ["O", 0.9419, 0.3283, 0.6662], ["Be", 0.9724, 0.3274, 0.6305], ["Sr", 0.8047, 0.9561, 0.656], ["O", 0.849, 0.6841, 0.9645], ["Be", 0.412, 0.5521, 0.8683], ["Be", 0.2916, 0.0087, 0.7096], ["O", 0.3369, 0.6907, 0.9639], ["Sr", 0.5472, 0.4035, 0.8288], ["O", 0.1134, 0.789, 0.8614], ["Be", 0.4505, 0.3053, 0.8882], ["Sr", 0.1909, 0.1833, 0.64], ["Be", 0.4844, 0.0795, 0.8019], ["O", 0.1294, 0.338, 0.6175], ["Sr", 0.2263, 0.0457, 0.8486], ["O", 0.9433, 0.2228, 0.7186], ["Be", 0.5178, 0.3578, 0.9521], ["O", 0.226, 0.493, 0.8739], ["Be", 0.666, 0.4608, 0.9006], ["O", 0.1869, 0.8454, 0.9661], ["O", 0.4415, 0.8891, 0.7198], ["O", 0.6508, 0.836, 0.615], ["Sr", 0.957, 0.1989, 0.9407], ["O", 0.8058, 0.5546, 0.8125], ["Sr", 0.2571, 0.8162, 0.6536], ["Sr", 0.4366, 0.7565, 0.7918], ["Be", 0.5095, 0.8273, 0.6274], ["O", 0.0817, 0.1822, 0.857], ["O", 0.1189, 0.2659, 0.7681], ["O", 0.3776, 0.3806, 0.8697], ["O", 0.8314, 0.1657, 0.7714], ["O", 0.4093, 0.9598, 0.8267], ["O", 0.9871, 0.4772, 0.6171], ["Sr", 0.9751, 0.1206, 0.8111], ["O", 0.8357, 0.1782, 0.6184], ["O", 0.5115, 0.5006, 0.9656], ["O", 0.6467, 0.3336, 0.9644], ["O", 0.3117, 0.8564, 0.92], ["Sr", 0.3332, 0.7928, 0.8736], ["Sr", 0.8088, 0.772, 0.7866], ["Be", 0.237, 0.5334, 0.8412], ["O", 0.399, 0.0998, 0.7334], ["Sr", 0.1898, 0.0435, 0.9301], ["O", 0.941, 0.9997, 0.7523], ["Sr", 0.6913, 0.8723, 0.8611], ["O", 0.046, 0.463, 0.7536], ["Be", 0.5824, 0.4453, 0.6351], ["O", 0.8187, 0.3727, 0.716], ["O", 0.3278, 0.5424, 0.7557], ["O", 0.5901, 0.4309, 0.667], ["O", 0.9896, 0.9796, 0.6171], ["O", 0.9873, 0.0096, 0.9644], ["O", 0.8829, 0.9943, 0.8997], ["O", 0.3556, 0.1372, 0.8916], ["Be", 0.4061, 0.9533, 0.75], ["Be", 0.2036, 0.3247, 0.8752], ["O", 0.0517, 0.9499, 0.8077], ["O", 0.3743, 0.1703, 0.6167], ["Be", 0.0968, 0.4459, 0.6785], ["O", 0.2639, 0.8463, 0.7663], ["O", 0.3604, 0.6731, 0.6155], ["O", 0.6676, 0.3853, 0.6169], ["O", 0.8119, 0.5979, 0.9045], ["Be", 0.9669, 0.1615, 0.7537], ["Sr", 0.8895, 0.5491, 0.655], ["Sr", 0.0228, 0.6555, 0.9335], ["O", 0.4934, 0.509, 0.6189], ["Sr", 0.3368, 0.4906, 0.9277], ["O", 0.7027, 0.9293, 0.8072], ["O", 0.8513, 0.6888, 0.6171], ["O", 0.987, 0.468, 0.9644], ["Sr", 0.1233, 0.7665, 0.8094], ["O", 0.601, 0.7058, 0.7488], ["Sr", 0.9016, 0.3932, 0.7986], ["Be", 0.4534, 0.6217, 0.6336], ["O", 0.491, 0.9847, 0.9643], ["Sr", 0.5843, 0.1765, 0.6463], ["Sr", 0.7327, 0.7458, 0.9266], ["Sr", 0.3768, 0.2923, 0.6991], ["O", 0.1294, 0.9452, 0.7141], ["Be", 0.5056, 0.0231, 0.6996], ["O", 0.6262, 0.367, 0.8737], ["Be", 0.8225, 0.2515, 0.695], ["Sr", 0.903, 0.5605, 0.8603], ["Sr", 0.2065, 0.0789, 0.767], ["O", 0.5243, 0.3858, 0.9192], ["O", 0.3861, 0.042, 0.6816], ["O", 0.0576, 0.1013, 0.6814], ["Sr", 0.7171, 0.6112, 0.7131], ["O", 0.1384, 0.8345, 0.6147], ["O", 0.4995, 0.428, 0.7383], ["O", 0.4348, 0.1946, 0.7974], ["Be", 0.0159, 0.1243, 0.8867], ["O", 0.4091, 0.6131, 0.8359], ["O", 0.522, 0.6681, 0.8908], ["Sr", 0.097, 0.694, 0.731], ["O", 0.5863, 0.0134, 0.8709], ["O", 0.6699, 0.1037, 0.69], ["O", 0.1711, 0.3394, 0.9656], ["Be", 0.1703, 0.4239, 0.7599], ["O", 0.3623, 0.201, 0.9648], ["O", 0.1188, 0.5364, 0.8239], ["O", 0.4849, 0.9583, 0.618], ["O", 0.8523, 0.8644, 0.7023], ["O", 0.1342, 0.2476, 0.9068], ["O", 0.4965, 0.738, 0.6581], ["Be", 0.3394, 0.8427, 0.9513], ["Be", 0.9349, 0.3563, 0.7327], ["Be", 0.6919, 0.0641, 0.7922], ["O", 0.196, 0.3827, 0.689], ["Be", 0.9978, 0.8354, 0.6289], ["O", 0.9095, 0.7325, 0.7452], ["Sr", 0.7057, 0.9597, 0.7329], ["Be", 0.0185, 0.9328, 0.6879], ["Sr", 0.5356, 0.1101, 0.9137], ["Be", 0.9443, 0.8847, 0.7314], ["Be", 0.4742, 0.5486, 0.7507]]}, "structure_after_r2scan": {"lattice_angstrom": [[9.228, 5.328, 0.0], [-9.228, 5.328, 0.0], [0.0, 0.0, 47.092]], "sites_fractional": [["Si", 0.9963, 0.4967, 0.5827], ["Si", 0.1622, 0.8344, 0.5809], ["Si", 0.9964, 0.9953, 0.5824], ["Si", 0.1563, 0.3337, 0.5828], ["Si", 0.334, 0.6643, 0.5804], ["Si", 0.3428, 0.1717, 0.5832], ["Si", 0.4961, 0.4991, 0.5817], ["Si", 0.666, 0.8337, 0.5805], ["Si", 0.4941, 0.9896, 0.5826], ["Si", 0.6663, 0.3393, 0.5818], ["Si", 0.834, 0.6689, 0.5814], ["Si", 0.8299, 0.1662, 0.5828], ["C", 0.1656, 0.6657, 0.5697], ["C", 0.3335, 0.0005, 0.5694], ["C", 0.1675, 0.1674, 0.5714], ["C", 0.3284, 0.4956, 0.5686], ["C", 0.4986, 0.8309, 0.567], ["C", 0.5005, 0.3368, 0.5679], ["C", 0.6641, 0.6651, 0.5688], ["C", 0.8333, 0.0013, 0.5689], ["C", 0.6609, 0.1647, 0.5705], ["C", 0.8339, 0.5015, 0.5685], ["C", 0.9977, 0.8338, 0.5669], ["C", 0.9942, 0.3317, 0.5678], ["Si", 0.1661, 0.666, 0.5289], ["Si", 0.3338, 0.0005, 0.5289], ["Si", 0.167, 0.1668, 0.5296], ["Si", 0.3322, 0.4986, 0.5285], ["Si", 0.4997, 0.8332, 0.5279], ["Si", 0.5001, 0.3341, 0.5283], ["Si", 0.6662, 0.666, 0.5285], ["Si", 0.8337, 0.0005, 0.5287], ["Si", 0.6654, 0.1661, 0.5293], ["Si", 0.8337, 0.5002, 0.5286], ["Si", 0.9994, 0.8335, 0.5279], ["Si", 0.9988, 0.3329, 0.5284], ["C", 0.1667, 0.5, 0.5152], ["C", 0.3333, 0.8333, 0.5152], ["C", 0.1667, 1.0, 0.5152], ["C", 0.3333, 0.3333, 0.5152], ["C", 0.5, 0.6667, 0.5152], ["C", 0.5, 0.1667, 0.5152], ["C", 0.6667, 0.5, 0.5152], ["C", 0.8333, 0.8333, 0.5152], ["C", 0.6667, 1.0, 0.5152], ["C", 0.8333, 0.3333, 0.5152], ["C", 0.0, 0.6667, 0.5152], ["C", 0.0, 0.1667, 0.5152], ["Si", 0.1667, 0.5, 0.475], ["Si", 0.3333, 0.8333, 0.475], ["Si", 0.1667, 1.0, 0.475], ["Si", 0.3333, 0.3333, 0.475], ["Si", 0.5, 0.6667, 0.475], ["Si", 0.5, 0.1667, 0.475], ["Si", 0.6667, 0.5, 0.475], ["Si", 0.8333, 0.8333, 0.475], ["Si", 0.6667, 1.0, 0.475], ["Si", 0.8333, 0.3333, 0.475], ["Si", 0.0, 0.6667, 0.475], ["Si", 0.0, 0.1667, 0.475], ["C", 0.1667, 0.6667, 0.4616], ["C", 0.3333, 0.0, 0.4616], ["C", 0.1667, 0.1667, 0.4616], ["C", 0.3333, 0.5, 0.4616], ["C", 0.5, 0.8333, 0.4616], ["C", 0.5, 0.3333, 0.4616], ["C", 0.6667, 0.6667, 0.4616], ["C", 0.8333, 0.0, 0.4616], ["C", 0.6667, 0.1667, 0.4616], ["C", 0.8333, 0.5, 0.4616], ["C", 0.0, 0.8333, 0.4616], ["C", 0.0, 0.3333, 0.4616], ["Si", 0.1667, 0.6667, 0.4215], ["Si", 0.3333, 0.0, 0.4215], ["Si", 0.1667, 0.1667, 0.4215], ["Si", 0.3333, 0.5, 0.4215], ["Si", 0.5, 0.8333, 0.4215], ["Si", 0.5, 0.3333, 0.4215], ["Si", 0.6667, 0.6667, 0.4215], ["Si", 0.8333, 0.0, 0.4215], ["Si", 0.6667, 0.1667, 0.4215], ["Si", 0.8333, 0.5, 0.4215], ["Si", 0.0, 0.8333, 0.4215], ["Si", 0.0, 0.3333, 0.4215], ["C", 1.0, 0.5, 0.4083], ["C", 0.1667, 0.8333, 0.4083], ["C", 0.0, 0.0, 0.4083], ["C", 0.1667, 0.3333, 0.4083], ["C", 0.3333, 0.6667, 0.4083], ["C", 0.3333, 0.1667, 0.4083], ["C", 0.5, 0.5, 0.4083], ["C", 0.6667, 0.8333, 0.4083], ["C", 0.5, 1.0, 0.4083], ["C", 0.6667, 0.3333, 0.4083], ["C", 0.8333, 0.6667, 0.4083], ["C", 0.8333, 0.1667, 0.4083], ["Si", 1.0, 0.5, 0.3681], ["Si", 0.1667, 0.8333, 0.3681], ["Si", 0.0, 0.0, 0.3681], ["Si", 0.1667, 0.3333, 0.3681], ["Si", 0.3333, 0.6667, 0.3681], ["Si", 0.3333, 0.1667, 0.3681], ["Si", 0.5, 0.5, 0.3681], ["Si", 0.6667, 0.8333, 0.3681], ["Si", 0.5, 1.0, 0.3681], ["Si", 0.6667, 0.3333, 0.3681], ["Si", 0.8333, 0.6667, 0.3681], ["Si", 0.8333, 0.1667, 0.3681], ["C", 0.1667, 0.6667, 0.3547], ["C", 0.3333, 0.0, 0.3547], ["C", 0.1667, 0.1667, 0.3547], ["C", 0.3333, 0.5, 0.3547], ["C", 0.5, 0.8333, 0.3547], ["C", 0.5, 0.3333, 0.3547], ["C", 0.6667, 0.6667, 0.3547], ["C", 0.8333, 0.0, 0.3547], ["C", 0.6667, 0.1667, 0.3547], ["C", 0.8333, 0.5, 0.3547], ["C", 0.0, 0.8333, 0.3547], ["C", 0.0, 0.3333, 0.3547], ["H", 0.1667, 0.6667, 0.3319], ["H", 0.3333, 0.0, 0.3319], ["H", 0.1667, 0.1667, 0.3319], ["H", 0.3333, 0.5, 0.3319], ["H", 0.5, 0.8333, 0.3319], ["H", 0.5, 0.3333, 0.3319], ["H", 0.6667, 0.6667, 0.3319], ["H", 0.8333, 0.0, 0.3319], ["H", 0.6667, 0.1667, 0.3319], ["H", 0.8333, 0.5, 0.3319], ["H", 0.0, 0.8333, 0.3319], ["H", 0.0, 0.3333, 0.3319], ["Si", 0.9974, 0.4944, 0.9978], ["Si", 0.1711, 0.8341, 0.9998], ["Si", 0.0042, 0.0007, 0.9988], ["Si", 0.1708, 0.3319, 0.999], ["Si", 0.3308, 0.6634, 0.9984], ["Si", 0.3401, 0.1724, 0.9991], ["Si", 0.501, 0.4985, 0.9994], ["Si", 0.6639, 0.831, 0.0078], ["Si", 0.4987, 0.9979, 0.9982], ["Si", 0.6666, 0.3375, 0.9982], ["Si", 0.8426, 0.6699, 0.9978], ["Si", 0.8335, 0.1694, 0.0088], ["C", 0.1652, 0.6632, 0.0127], ["C", 0.3373, 0.0027, 0.013], ["C", 0.1691, 0.166, 0.013], ["C", 0.3353, 0.5007, 0.0126], ["C", 0.4982, 0.8323, 0.0135], ["C", 0.5032, 0.3361, 0.0142], ["C", 0.6706, 0.6672, 0.0124], ["C", 0.8337, 0.9998, 0.0135], ["C", 0.6651, 0.167, 0.0122], ["C", 0.8345, 0.5, 0.0124], ["C", 0.0039, 0.8357, 0.013], ["C", 0.003, 0.3326, 0.0138], ["Si", 0.1655, 0.6654, 0.0526], ["Si", 0.3338, 0.0007, 0.0528], ["Si", 0.1682, 0.1662, 0.0528], ["Si", 0.3334, 0.4995, 0.0527], ["Si", 0.4981, 0.8324, 0.054], ["Si", 0.5002, 0.3339, 0.0533], ["Si", 0.6669, 0.6655, 0.0537], ["Si", 0.8342, 0.9999, 0.0551], ["Si", 0.6651, 0.1673, 0.0538], ["Si", 0.8339, 0.5008, 0.0524], ["Si", 0.0019, 0.8338, 0.0528], ["Si", 0.0013, 0.3344, 0.0541], ["C", 0.1667, 0.5, 0.0667], ["C", 0.3333, 0.8333, 0.0667], ["C", 0.1667, 1.0, 0.0667], ["C", 0.3333, 0.3333, 0.0667], ["C", 0.5, 0.6667, 0.0667], ["C", 0.5, 0.1667, 0.0667], ["C", 0.6667, 0.5, 0.0667], ["C", 0.8333, 0.8333, 0.0667], ["C", 0.6667, 1.0, 0.0667], ["C", 0.8333, 0.3333, 0.0667], ["C", 0.0, 0.6667, 0.0667], ["C", 0.0, 0.1667, 0.0667], ["Si", 0.1667, 0.5, 0.1069], ["Si", 0.3333, 0.8333, 0.1069], ["Si", 0.1667, 1.0, 0.1069], ["Si", 0.3333, 0.3333, 0.1069], ["Si", 0.5, 0.6667, 0.1069], ["Si", 0.5, 0.1667, 0.1069], ["Si", 0.6667, 0.5, 0.1069], ["Si", 0.8333, 0.8333, 0.1069], ["Si", 0.6667, 1.0, 0.1069], ["Si", 0.8333, 0.3333, 0.1069], ["Si", 0.0, 0.6667, 0.1069], ["Si", 0.0, 0.1667, 0.1069], ["C", 0.1667, 0.6667, 0.1203], ["C", 0.3333, 0.0, 0.1203], ["C", 0.1667, 0.1667, 0.1203], ["C", 0.3333, 0.5, 0.1203], ["C", 0.5, 0.8333, 0.1203], ["C", 0.5, 0.3333, 0.1203], ["C", 0.6667, 0.6667, 0.1203], ["C", 0.8333, 0.0, 0.1203], ["C", 0.6667, 0.1667, 0.1203], ["C", 0.8333, 0.5, 0.1203], ["C", 0.0, 0.8333, 0.1203], ["C", 0.0, 0.3333, 0.1203], ["Si", 0.1667, 0.6667, 0.1604], ["Si", 0.3333, 0.0, 0.1604], ["Si", 0.1667, 0.1667, 0.1604], ["Si", 0.3333, 0.5, 0.1604], ["Si", 0.5, 0.8333, 0.1604], ["Si", 0.5, 0.3333, 0.1604], ["Si", 0.6667, 0.6667, 0.1604], ["Si", 0.8333, 0.0, 0.1604], ["Si", 0.6667, 0.1667, 0.1604], ["Si", 0.8333, 0.5, 0.1604], ["Si", 0.0, 0.8333, 0.1604], ["Si", 0.0, 0.3333, 0.1604], ["C", 1.0, 0.5, 0.1737], ["C", 0.1667, 0.8333, 0.1737], ["C", 0.0, 0.0, 0.1737], ["C", 0.1667, 0.3333, 0.1737], ["C", 0.3333, 0.6667, 0.1737], ["C", 0.3333, 0.1667, 0.1737], ["C", 0.5, 0.5, 0.1737], ["C", 0.6667, 0.8333, 0.1737], ["C", 0.5, 1.0, 0.1737], ["C", 0.6667, 0.3333, 0.1737], ["C", 0.8333, 0.6667, 0.1737], ["C", 0.8333, 0.1667, 0.1737], ["Si", 1.0, 0.5, 0.2139], ["Si", 0.1667, 0.8333, 0.2139], ["Si", 0.0, 0.0, 0.2139], ["Si", 0.1667, 0.3333, 0.2139], ["Si", 0.3333, 0.6667, 0.2139], ["Si", 0.3333, 0.1667, 0.2139], ["Si", 0.5, 0.5, 0.2139], ["Si", 0.6667, 0.8333, 0.2139], ["Si", 0.5, 1.0, 0.2139], ["Si", 0.6667, 0.3333, 0.2139], ["Si", 0.8333, 0.6667, 0.2139], ["Si", 0.8333, 0.1667, 0.2139], ["C", 0.1667, 0.6667, 0.2273], ["C", 0.3333, 0.0, 0.2273], ["C", 0.1667, 0.1667, 0.2273], ["C", 0.3333, 0.5, 0.2273], ["C", 0.5, 0.8333, 0.2273], ["C", 0.5, 0.3333, 0.2273], ["C", 0.6667, 0.6667, 0.2273], ["C", 0.8333, 0.0, 0.2273], ["C", 0.6667, 0.1667, 0.2273], ["C", 0.8333, 0.5, 0.2273], ["C", 0.0, 0.8333, 0.2273], ["C", 0.0, 0.3333, 0.2273], ["H", 0.1667, 0.6667, 0.25], ["H", 0.3333, 0.0, 0.25], ["H", 0.1667, 0.1667, 0.25], ["H", 0.3333, 0.5, 0.25], ["H", 0.5, 0.8333, 0.25], ["H", 0.5, 0.3333, 0.25], ["H", 0.6667, 0.6667, 0.25], ["H", 0.8333, 0.0, 0.25], ["H", 0.6667, 0.1667, 0.25], ["H", 0.8333, 0.5, 0.25], ["H", 0.0, 0.8333, 0.25], ["H", 0.0, 0.3333, 0.25], ["O", 0.0018, 0.8019, 0.6607], ["Sr", 0.5968, 0.2321, 0.7563], ["O", 0.1443, 0.5729, 0.6854], ["Be", 0.0599, 0.1905, 0.6981], ["O", 0.5406, 0.9764, 0.7735], ["O", 0.6605, 0.1183, 0.8175], ["Sr", 0.3718, 0.6021, 0.7034], ["Be", 0.5602, 0.0113, 0.8417], ["O", 0.9322, 0.3061, 0.6665], ["Be", 0.9691, 0.3219, 0.6303], ["Sr", 0.7991, 0.909, 0.6576], ["O", 0.854, 0.68, 0.9641], ["Be", 0.3994, 0.5145, 0.867], ["Be", 0.2994, 0.9567, 0.7093], ["O", 0.3404, 0.6821, 0.9643], ["Sr", 0.5373, 0.352, 0.8291], ["O", 0.1083, 0.7443, 0.8633], ["Be", 0.443, 0.2762, 0.8889], ["Sr", 0.1801, 0.1826, 0.6419], ["Be", 0.4828, 0.0339, 0.8025], ["O", 0.1275, 0.3368, 0.6173], ["Sr", 0.2166, 0.9981, 0.8508], ["O", 0.9423, 0.1801, 0.7194], ["Be", 0.5143, 0.3452, 0.9523], ["O", 0.2129, 0.452, 0.8751], ["Be", 0.6596, 0.4291, 0.901], ["O", 0.1897, 0.838, 0.9656], ["O", 0.4481, 0.8476, 0.7204], ["O", 0.6524, 0.8342, 0.6149], ["Sr", 0.9513, 0.1817, 0.9403], ["O", 0.7898, 0.5065, 0.8133], ["Sr", 0.2395, 0.7767, 0.6531], ["Sr", 0.4372, 0.711, 0.7903], ["Be", 0.5085, 0.8182, 0.627], ["O", 0.0755, 0.14, 0.858], ["O", 0.1204, 0.2204, 0.7681], ["O", 0.3706, 0.3463, 0.869], ["O", 0.8311, 0.1212, 0.772], ["O", 0.404, 0.9142, 0.8276], ["O", 0.9866, 0.4766, 0.6176], ["Sr", 0.9772, 0.0792, 0.8111], ["O", 0.834, 0.1774, 0.6175], ["O", 0.5126, 0.4952, 0.9651], ["O", 0.6453, 0.3262, 0.9644], ["O", 0.3161, 0.8317, 0.9198], ["Sr", 0.3352, 0.753, 0.8745], ["Sr", 0.8071, 0.727, 0.7885], ["Be", 0.2138, 0.4878, 0.8425], ["O", 0.3938, 0.0504, 0.7344], ["Sr", 0.1853, 0.0288, 0.9321], ["O", 0.9403, 0.9549, 0.7531], ["Sr", 0.6973, 0.8418, 0.862], ["O", 0.0408, 0.415, 0.7551], ["Be", 0.5212, 0.3634, 0.6316], ["O", 0.8066, 0.3192, 0.7189], ["O", 0.3234, 0.4974, 0.7551], ["O", 0.5504, 0.3681, 0.6649], ["O", 0.9902, 0.9747, 0.6174], ["O", 0.9849, 0.0057, 0.9652], ["O", 0.8776, 0.9591, 0.9009], ["O", 0.347, 0.1094, 0.8931], ["Be", 0.407, 0.9091, 0.7502], ["Be", 0.197, 0.2872, 0.8758], ["O", 0.0509, 0.9032, 0.8091], ["O", 0.3823, 0.2, 0.6178], ["Be", 0.0875, 0.4134, 0.6795], ["O", 0.2655, 0.7975, 0.7668], ["O", 0.3619, 0.6672, 0.6152], ["O", 0.6617, 0.3622, 0.6163], ["O", 0.8055, 0.5656, 0.9041], ["Be", 0.9673, 0.1164, 0.7543], ["Sr", 0.8505, 0.5293, 0.6508], ["Sr", 0.0263, 0.6487, 0.932], ["O", 0.4866, 0.4937, 0.618], ["Sr", 0.3292, 0.4668, 0.9273], ["O", 0.7046, 0.888, 0.8081], ["O", 0.8512, 0.6875, 0.6156], ["O", 0.9867, 0.4647, 0.9643], ["Sr", 0.1318, 0.7262, 0.8108], ["O", 0.5992, 0.6594, 0.7507], ["Sr", 0.8865, 0.3479, 0.7985], ["Be", 0.452, 0.6074, 0.6328], ["O", 0.4931, 0.977, 0.9642], ["Sr", 0.6049, 0.1567, 0.6479], ["Sr", 0.7126, 0.7012, 0.9271], ["Sr", 0.3631, 0.2324, 0.7001], ["O", 0.1357, 0.8917, 0.7119], ["Be", 0.5136, 0.9705, 0.6976], ["O", 0.6174, 0.325, 0.8757], ["Be", 0.8215, 0.2125, 0.6956], ["Sr", 0.8974, 0.5157, 0.8606], ["Sr", 0.202, 0.0259, 0.7672], ["O", 0.5165, 0.3701, 0.9191], ["O", 0.3968, 0.9954, 0.6816], ["O", 0.0667, 0.0649, 0.6844], ["Sr", 0.7138, 0.5622, 0.7159], ["O", 0.1449, 0.8391, 0.6148], ["O", 0.494, 0.3816, 0.7384], ["O", 0.429, 0.146, 0.7978], ["Be", 0.01, 0.088, 0.8879], ["O", 0.3822, 0.5687, 0.8352], ["O", 0.5103, 0.6357, 0.8887], ["Sr", 0.0939, 0.6459, 0.7321], ["O", 0.5858, 0.9779, 0.8716], ["O", 0.6788, 0.0571, 0.6891], ["O", 0.1636, 0.3309, 0.9654], ["Be", 0.1669, 0.3781, 0.7602], ["O", 0.3597, 0.1964, 0.9649], ["O", 0.0871, 0.4822, 0.8268], ["O", 0.4828, 0.9514, 0.6176], ["O", 0.8497, 0.8178, 0.7037], ["O", 0.1274, 0.2147, 0.9075], ["O", 0.4977, 0.7205, 0.6577], ["Be", 0.3412, 0.8285, 0.9515], ["Be", 0.9251, 0.3043, 0.7353], ["Be", 0.6907, 0.0197, 0.7929], ["O", 0.1853, 0.343, 0.6879], ["Be", 0.9999, 0.828, 0.628], ["O", 0.9083, 0.6891, 0.7468], ["Sr", 0.7053, 0.9172, 0.7341], ["Be", 0.0224, 0.8939, 0.6888], ["Sr", 0.531, 0.0805, 0.9124], ["Be", 0.933, 0.8349, 0.7329], ["Be", 0.4688, 0.5018, 0.7509]]}, "definitions": "The barrier for holes is the channel's valence edge less the insulator's, and that for electrons is the insulator's conduction edge less the channel's. By our own rule, the glass's valence edge passes over one filled level for every 20 anions, which in oxides usually puts it 0.2 to 0.7 eV under the highest, and with nitrogen can put it further. Its conduction edge passes over up to as many empty levels that are spread over fewer than ten atoms.", "run_times": ["r²SCAN and HSE06 on the channel's crystal (8 atoms): 8 s on 16 vCPUs (Intel Xeon).", "melt, quench and vibrations of the glass with PET-MAD, 6 runs (120 atoms): 1,583 to 2,752 s each on 4 vCPUs (AMD EPYC, Intel Xeon).", "r²SCAN relaxation of the glass in the DFT code, 6 runs (120 atoms): 134 to 917 s each on 16 vCPUs (Intel Xeon).", "levels of the glass in the DFT code, once with HSE06 and twice with dielectric-dependent PBE0, 6 runs (120 atoms): 312 to 503 s each on 16 vCPUs (Intel Xeon).", "melt and quench of the insulator on the channel with PET-MAD, 10 runs (292 atoms): 798 to 3,548 s each on 16 vCPUs (AMD EPYC, Intel Xeon).", "r²SCAN relaxation of the stack in the DFT code, 10 runs (388 atoms): 260 to 775 s each on 16 vCPUs (Intel Xeon)."]}